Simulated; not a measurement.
{"formula": "SrSc2F8", "space_group": "C2/m", "property": "Bader charges", "method": {"name": "r²SCAN, with Bader's analysis of the density", "program": "our DFT code", "known_error": "In our tests on over 100 crystals, our DFT code's and VASP's mean charges of an element differed by 0.01 e in the median, and by about 0.3 e at most, in perchlorates, where our DFT code's match a calculation with all the electrons."}, "notes": ["A Bader charge is not an oxidation state: in a salt it's usually smaller, and in an alloy it also counts how the atoms share the space.", "Our own script averages the atoms' charges, and gives any maximum of the density on a bond between two like atoms of a non-metal or metalloid to those atoms.", "The remaining notes are on the crystal's structure and ground state.", "The gap of a halide in r²SCAN is typically 25 to 35% too narrow, by our tests."], "values": {"mean_charges_e": {"Sr": 1.76, "Sc": 2.28, "F": -0.79}, "mean_basin_volumes_Å3": {"Sr": 15.7, "Sc": 8.0, "F": 11.9}}, "structure": {"cell": {"a": 6.547, "b": 9.784, "c": 4.026, "beta": 100.07}, "sites": [["Sr", "2a", 0, 0, 0], ["Sc", "4h", 0, 0.3237, 0.5], ["F", "4g", 0, 0.2593, 0], ["F", "4i", 0.3928, 0, 0.2216], ["F", "8j", 0.1894, 0.1388, 0.5674]], "relaxed_in": "r²SCAN", "starting_structure": "a calculated one from the Alexandria database"}, "ground_state": {"method": "r²SCAN", "program": "our DFT code", "energy_above_hull_meV_per_atom": 13, "magnetic_order": "none"}, "run_times": {"this_property": ["Our DFT code, r²SCAN single point with Bader charges (11 atoms, 324 k-points): 17 s on 4 vCPUs (AMD EPYC)."]}}